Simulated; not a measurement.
{"formula": "EuZnGe", "space_group": "P6_3/mmc", "property": "surface energy and work function", "of": {"face": "(0 0 0 1)", "terminations": ["ZnGe, with Eu at 2.15 Å beneath it as cut", "Eu, with ZnGe at 2.15 Å beneath it as cut"]}, "method": {"name": "r²SCAN on a slab", "program": "dft", "known_error": "In our r²SCAN tests on four faces of Fe and Ni, work functions were 0.25 to 1.0 eV too low, and Fe's mean surface energy matched measurement; other magnets' are untested."}, "notes": ["The slab was started in the crystal's magnetic order, and no other was tried at the face.", "The surface stress is rough: in our test on one face of a metal, it went from 0.8 to 1.9 N/m with the mesh and the thickness.", "The moments are sizes, for each element's outermost atoms, however deep those lie. Each is within a sphere whose radius is about 0.4 of its atom's shortest bond, so a change in that bond at the face changes the value by that alone.", "The cut breaks 18.9 Eu–Ge (3.27 Å) and 18.9 Eu–Zn (3.27 Å) bonds per nm², for the two new faces together.", "The slab's two sides differ, so its energy and stress are their means, and any pair of numbers is in the order of the terminations.", "The slab is bare and stoichiometric. A learned potential (PET-OMat) chose its cut and starting positions, from which r²SCAN relaxed it, with its middle held. A reconstruction may have been missed, and no other thickness was tried.", "The remaining notes are on the crystal's structure and ground state.", "r²SCAN puts Eu's filled 4f levels too high, which narrows the gap of a compound of divalent Eu or closes it, and its volume can be 5% too small.", "r²SCAN can choose the wrong magnetic order in a metal."], "values": {"mean_surface_energy_J_per_m2": 1.14, "work_function_eV": [4.77, 2.79], "mean_tensile_surface_stress_averaged_over_directions_N_per_m": -0.1, "outer_atoms_move_out_from_slab_middle_A": [{"Zn": -0.09, "Ge": -0.4}, {"Eu": -0.08}], "moment_within_spheres_of_topmost_atoms_μB": [{"Eu": 6.64}, {"Eu": 7.01}], "their_moment_within_spheres_in_the_crystal_μB": [{"Eu": 6.82}, {"Eu": 6.82}]}, "structure": {"cell": {"a": 4.279, "c": 8.6}, "sites": [["Eu", "2a", 0, 0, 0], ["Zn", "2c", "1/3", "2/3", 0.25], ["Ge", "2d", "1/3", "2/3", 0.75]], "relaxed_in": "r²SCAN", "starting_structure": "a calculated one from the Materials Project", "slab": {"atoms": 12, "thickness_A": 17.2, "surface_cell": {"a": 4.28, "b": 4.28, "gamma": 120.0}}}, "ground_state": {"method": "r²SCAN", "program": "dft", "energy_above_hull_meV_per_atom": 0, "magnetic_order": "ferromagnetic"}, "notes_on_the_results": {"notes": ["Another cut of this face gives 1.07 J/m²."]}, "run_times": {"this_property": ["The learned potential PET-OMat, first guess at the structure, which DFT may not use (6 atoms): 13 s on 4 vCPUs (AMD EPYC).", "The learned potential PET-OMat, screening and relaxations of candidate slabs, 3 runs (at most 96 atoms): from 20 s (1 face) to 3.3 min (13 faces) on 16 vCPUs (AMD EPYC), summing to 4.3 min.", "r²SCAN relaxation in a fixed cell, 5 runs (spin-polarised, cell with vacuum): from 15 s (12 atoms, 81 k-points, 5 steps) to 3.1 min (24 atoms, 36 k-points, 5 steps) on 16 vCPUs, summing to 6.1 min.", "r²SCAN single point (24 atoms, 65 k-points, spin-polarised, cell with vacuum): 5 s on one H100 GPU.", "r²SCAN single point, 2 runs (6 atoms, spin-polarised): 30 s (1,352 k-points) and 7.7 min (1,560 k-points) on 4 vCPUs (Intel Xeon).", "r²SCAN single point, 6 runs (spin-polarised): from 38 s (12 atoms, 169 k-points, cell with vacuum) to 3.5 min (24 atoms, 104 k-points, cell with vacuum) on 16 vCPUs, summing to 8.3 min.", "Together these used 5.6 vCPU-hours and 5 s of an H100.", "These runs were for 5 cuts of its faces together."]}}